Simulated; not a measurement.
{"formula": "Ag2GaS3", "space_group": "Cc", "property": "band gap", "method": {"name": "HSE06, without phonons or spin–orbit coupling", "program": "dft", "known_error": "In our tests HSE06 closed several narrow gaps, of up to 0.3 eV, and an optical one of 0.75 eV. A zero can also be false where the real crystal has a lower symmetry."}, "notes": ["The calculation keeps the crystal's symmetry, so it could miss a gap that needs orbitals or charges to order, or atoms to pair."], "structure": {"cell": {"a": 6.794, "b": 12.171, "c": 6.678, "beta": 107.46}, "sites": [["Ag", "4a", 0, 0.0896, 0], ["Ag", "4a", 0.0071, 0.2523, 0.5009], ["Ga", "4a", 0.0191, 0.4218, 0.0123], ["S", "4a", 0.368, 0.4181, 0.1146], ["S", "4a", 0.3917, 0.2331, 0.6141], ["S", "4a", 0.3963, 0.0725, 0.149]], "relaxed_in": "r²SCAN", "starting_structure": "a calculated one from the Open Quantum Materials Database"}, "values": {"band_gap_eV": 0.0}, "ground_state": {"method": "r²SCAN", "program": "dft", "energy_above_hull_meV_per_atom": 76, "band_gap_eV": 0.0, "magnetic_order": "none"}, "run_times": {"this_property": ["HSE06 single point with band energies (12 atoms, 4×4×4 k-mesh, bands at 6 k-points): 55 s on 16 vCPUs (AMD EPYC).", "HSE06 single point (12 atoms, 4×4×4 k-mesh): 35 s on 16 vCPUs (AMD EPYC).", "Together these used 24 vCPU-minutes."]}}